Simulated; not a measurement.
{"formula": "GdPaMn4Si4", "space_group": "P4/mmm", "property": "Mössbauer parameters", "of": {"nucleus": "155Gd"}, "method": {"name": "r²SCAN", "program": "dft", "known_error": "In our tests its isomer shifts missed 17 measured ones by 0.02 mm/s on average, of a range of 0.7."}, "notes": ["The parameters are for atoms at rest. Velocities are for the γ ray of 86.5 keV. The coupling is eQVzz, for the ground level's tabulated quadrupole moment Q of +1270 mb (Stone, IAEA, INDC(NDS)-0833, 2021).", "The isomer shift is against a source in SmPd₃, from the density at the nucleus by a straight line that is fitted to the measured shifts of 17 sites. Thirteen of those sites are in closely related silicides, and none is in an oxide. In our tests on three metals, Vzz was 0.4 to 1.6 times the measured one.", "Spin–orbit coupling is left out, which can move the gradients at and beside Gd and Pa. In our tests it moved some heavy elements' by next to nothing, and Bi's in Bi₂Se₃ by over half.", "The gradients are those of the magnetic state, whose order, uneven filling of the orbitals or slight distortion can give a site a gradient or an asymmetry that the structure's symmetry forbids.", "Where the asymmetry is near 1, the signs and Vzz's axis say little.", "The remaining notes are on the crystal's structure and ground state.", "Few compounds of Pa have been made, so a missing competing phase is likelier than usual.", "DFT can miss strong correlation in the 5f bands of protactinium, so the real states at the Fermi level may be quite different.", "r²SCAN can give a metal moments that are too large, or that the real one lacks, and can choose the wrong order.", "r²SCAN's large moments on Mn made several metals' volumes over 5% too large in our tests."], "caution": "The crystal's structure or ground state is in some doubt; see the notes after the results.", "values": {"sites": {"Gd": {"isomer_shift_mm_per_s": 0.53, "quadrupole_coupling_mm_per_s": -1.56, "Vzz_1e21_V_per_m2": -3.54, "asymmetry": 0.81, "Vzz_axis": "along c"}}}, "structure": {"cell": {"a": 3.964, "c": 10.611}, "sites": [["Gd", "1a", 0, 0, 0], ["Pa", "1d", 0.5, 0.5, 0.5], ["Mn", "4i", 0, 0.5, 0.2525], ["Si", "2g", 0, 0, 0.3887], ["Si", "2h", 0.5, 0.5, 0.1162]], "relaxed_in": "r²SCAN", "starting_structure": "a calculated one, made by putting other elements into a structure from the Materials Project or the Crystallography Open Database and relaxing it with the learned potential PET-OMat"}, "ground_state": {"method": "r²SCAN", "program": "dft", "energy_above_hull_meV_per_atom": 0, "magnetic_order": "ferrimagnetic", "kind_of_order_is_decided_in_this_method": false}, "notes_on_the_results": {"notes": ["No hyperfine field is given, since in our tests at Eu and Gd its contact part was 3 to 8 times the whole measured field.", "The remaining notes are on the crystal's structure and ground state.", "The magnetic order is undecided, since most of the net moment is that of Gd spins, alone or in chains or layers, on which the other spins' couplings largely cancel, and no order was obtained that differs only in that these alternate."]}, "run_times": {"this_property": ["r²SCAN single point with electric field gradients, 2 runs (10 atoms, spin-polarised): 99 s (1,170 k-points) and 2.6 min (2,496 k-points) on 16 vCPUs (Intel Xeon)."]}}